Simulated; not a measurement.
{"formula": "Ca2PtGe", "space_group": "P2_1/m", "property": "optical response and colour of a metal", "method": {"name": "r²SCAN", "program": "dft", "known_error": "In our tests on 21 metals, its reflectance near 633 nm missed the measured one by 4 percentage points in the median, but by 19 to 28 in copper, TiN and AuAl₂, and in an earlier test by 38 in VN."}, "notes": ["The spectrum is that of independent particles, without local fields or spin–orbit coupling. The free electrons' damping isn't calculated, but taken as 0.1 eV. The transitions between bands are smeared by 0.1 eV, and their lifetimes, which would smooth peaks and dips, are left out.", "A reflectance is a flat surface's at normal incidence, and the colour is that of its mirror reflection in daylight. They and ε are means over polarisations. The film is free-standing and has that mean ε, and the sunlight is AM1.5G. The sphere is far smaller than the wavelength, and a value for a range is a mean over photon energy. The dip is the lowest clear local minimum from 390 to 750 nm, and its place is only rough.", "The lowest plasmon is taken as the first energy at which ε₁ rises through zero with an ε₂ under 2, or under 5 if that zero is sharp. The strongest peak of energy loss can lie far higher. Over 8 eV ε₁ often grazes zero, so the plasmon can be many eV wide, and another zero could have counted. Its energy hasn't been tested against measurement."], "structure": {"cell": {"a": 5.44, "b": 4.502, "c": 8.289, "beta": 102.33}, "sites": [["Ca", "2e", 0.2067, 0.25, 0.4283], ["Ca", "2e", 0.7254, 0.25, 0.9258], ["Pt", "2e", 0.1761, 0.25, 0.7746], ["Ge", "2e", 0.6647, 0.25, 0.2736]], "relaxed_in": "r²SCAN", "starting_structure": "a calculated one from the Alexandria database"}, "values": {"unscreened_plasma_energy_of_free_electrons_eV": 2.53, "least_unscreened_plasma_energy_over_polarisations_eV": 1.05, "polarisation_of_plasmon_and_onset": "in the direction in which the crystal conducts best", "lowest_plasmon_eV": 11.76, "interband_onset_eV": null, "reflectance_percent": {"450 nm": 30, "550 nm": 44, "633 nm": 48, "650 nm": 49}, "permittivity_at_633_nm": {"ε1": -0.95, "ε2": 9.5}, "dip_in_reflectance": {"wavelength_nm": 440, "reflectance_percent": 29}, "interband_ε2": {"0.5 eV": 29, "0.75 eV": 17, "1 eV": 19, "1.25 eV": 24, "1.5 eV": 21, "2 eV": 9.0, "3 eV": 7.5, "5 eV": 5.6}, "plasmonic_quality_−ε1/ε2_at_633_nm": 0.1, "colour_CIELAB": {"L*": 72, "a*": 0, "b*": 16, "C*": 16}, "sunlight_absorbed_by_an_opaque_piece_percent": 52, "daylight_through_a_10_nm_film_percent": 45, "width_of_hyperbolic_range_eV": 0.0, "absorption_of_a_small_sphere_in_water_um2_per_um3": {"400 to 700 nm": 23, "700 to 1350 nm": 5.6}, "mean_interband_ε2_from_800_to_2500_nm": 21}, "ground_state": {"method": "r²SCAN", "program": "dft", "energy_above_hull_meV_per_atom": 58, "magnetic_order": "none"}, "notes_on_the_results": {"notes": ["The free electrons' plasma energy is 2.53 eV (4.1 along b, 1.3 at 4° from a and 1.0 nearly perpendicular to the ab plane). The plasmon is given for light polarised in the direction in which the crystal conducts best. That polarisation's ε₁ first rises through zero at 1.12 eV, but with an ε₂ of 25 that is too damped to count as a plasmon. The lowest zero that is sharp, or has little loss, is the plasmon at 11.76 eV.", "Up to 8 eV, the mean ε₂ of the transitions between bands has local peaks of 25 at 1.2 eV and 9.3 at 3.4 eV. For light polarised in the direction in which the crystal conducts best, the ε₂ of the transitions between bands is already over 1 at 0.3 eV, the lowest energy that is looked at, so no onset is given. A clear window, in which it stays under 1 just above the plasmon, is looked for only where the plasmon lies under 5 eV.", "At 633 nm, by axis, ε is −9.4 + 11i along b, −1.9 + 7.4i at 40° from c and 8.4 + 9.5i at 28° from a. Depending on the polarisation, the reflectance runs from 36 to 65%, a contrast of 30 points by the unrounded values.", "Between 0.5 and 5 eV, a small sphere of it in water absorbs with its most prominent peak at 2.62 eV, where its cross-section for each volume is 29 μm² per μm³ and ε is −1.9 + 5.4i for the polarisation that absorbs most. By 5 eV that cross-section has risen further, to 62. The sphere's plasmon needs ε₁ near −3.5 and a small ε₂.", "From 1.22 eV to 2.73 eV, ε₁ is negative for one polarisation and positive for another, and that is the widest of several such stretches. But to count as hyperbolic it has to be larger in size than ε₂ in both, and no such range is 0.05 eV wide. Within that stretch it comes nearest at 2.08 eV, where ε is −8.0 + 9.4i along b and 10 + 11i at 26° from a."]}, "run_times": {"this_property": ["r²SCAN single point with independent-particle optics (8 atoms, 288 k-points, 144-point k-mesh for the optics, 140 bands, k·p interpolation between the k-points): 1.9 min on 4 vCPUs (AMD EPYC)."]}}